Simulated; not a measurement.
{"formula": "SrCu2Ag3", "space_group": "P6/mmm", "property": "electric field gradients and quadrupole couplings", "method": {"name": "r²SCAN", "program": "dft", "known_error": "In our tests on 74 crystals, 83 quadrupole couplings of various elements lay typically 10% from the measured ones, and within 25% four times in five, though small ones can be far off."}, "notes": ["The gradients are for atoms at rest. Vzz is the tensor's principal value of largest size. A coupling is the size of eQVzz/h, for the isotope's tabulated quadrupole moment Q (Stone, IAEA, INDC(NDS)-0833, 2021)."], "caution": "Some of these results are doubtful; see the notes after them.", "values": {"sites": {"Sr": {"Vzz_1e21_V_per_m2": 5.07, "asymmetry": 0.0, "isotope": "87Sr", "quadrupole_coupling_size_MHz": 37.4, "highest_NQR_line_MHz": 6.23}, "Cu": {"Vzz_1e21_V_per_m2": -3.58, "asymmetry": 0.0, "Vzz_axis": "along c", "isotope": "63Cu", "quadrupole_coupling_size_MHz": 19.0, "highest_NQR_line_MHz": 9.51}, "Ag": {"Vzz_1e21_V_per_m2": 9.19, "asymmetry": 0.89}}}, "structure": {"cell": {"a": 5.638, "c": 4.208}, "sites": [["Sr", "1a", 0, 0, 0], ["Cu", "2c", "1/3", "2/3", 0], ["Ag", "3g", 0.5, 0, 0.5]], "relaxed_in": "r²SCAN", "starting_structure": "a calculated one from the Open Quantum Materials Database"}, "ground_state": {"method": "r²SCAN", "program": "dft", "energy_above_hull_meV_per_atom": 73, "magnetic_order": "none"}, "notes_on_the_results": {"notes": ["By Löwdin's projections, Cu's d orbitals hold 9.82 electrons, and dxy + dx²−y² − (dxz + dyz)/2 − dz² is +0.02, with z along the axis of Vzz. These counts move charge from anions to cations, so they compare only between sites with like neighbours, and to about 0.03 electron. A positive imbalance makes Vzz more positive, but uneven p orbitals, which aren't counted, often outweigh it.", "At Sr and Ag, a coarser mesh of k-points may change the gradient by up to a quarter, or by 0.04 × 10²¹ V/m² where it is small.", "Where the asymmetry is near 1, Vzz's sign and axis say little."]}, "run_times": {"this_property": ["r²SCAN single point with electric field gradients (6 atoms, 4,500 k-points): 11 s on 16 vCPUs (AMD EPYC).", "r²SCAN single point with electric field gradients (6 atoms, 1,815 k-points): 19 s on 4 vCPUs (AMD EPYC).", "r²SCAN single point (6 atoms, 972 k-points): 17 s on 4 vCPUs (AMD EPYC).", "Together these used 5.3 vCPU-minutes."]}}